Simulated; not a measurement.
{"formula": "Ba4Nb3VO12", "space_group": "Im-3m", "property": "Bader charges", "method": {"name": "r²SCAN+U (U = 1 eV on V), with Bader's analysis of the density", "program": "our DFT code", "known_error": "In our tests on over 100 crystals, our DFT code's and VASP's mean charges of an element differed by 0.01 e in the median, and by about 0.3 e at most, in perchlorates, where our DFT code's match a calculation with all the electrons."}, "notes": ["A Bader charge is not an oxidation state: in a salt it's usually smaller, and in an alloy it also counts how the atoms share the space.", "Our own script averages the atoms' charges, and gives any maximum of the density on a bond between two like atoms of a non-metal or metalloid to those atoms.", "Electrons between the atoms, as in an electride, count as an atom's unless the density has a maximum there.", "The remaining notes are on the crystal's structure and ground state.", "r²SCAN+U can choose the wrong magnetic order, or give one to a crystal that really has none."], "caution": "The crystal's structure or ground state is in some doubt; see the notes after the results.", "structure": {"cell": {"a": 8.178}, "sites": [["Ba", "8c", 0.25, 0.25, 0.25], ["Nb", "6b", 0, 0.5, 0.5], ["V", "2a", 0, 0, 0], ["O", "12d", 0.25, 0, 0.5], ["O", "12e", 0.2583, 0, 0]], "relaxed_in": "r²SCAN+U (U = 1 eV on V)", "starting_structure": "a calculated one from the Alexandria database"}, "values": {"mean_charges_e": {"Ba": 1.58, "Nb": 2.66, "V": 1.71, "O": -1.33}, "mean_basin_volumes_Å3": {"Ba": 21.2, "Nb": 9.3, "V": 9.1, "O": 12.6}}, "ground_state": {"method": "r²SCAN+U", "program": "our DFT code", "energy_above_hull_meV_per_atom": 15, "magnetic_order": "ferromagnetic", "kind_of_order_is_decided_in_this_method": false}, "notes_on_the_results": {"notes": ["The remaining notes are on the crystal's structure and ground state.", "The magnetic order is undecided, since the lowest states are too close to rank with confidence.", "The V ions lie on a symmetry axis and, by a rough count from the net moment, may have their d level partly filled. Uniform strains that split it led to no clearly lower state, but no run started from a Jahn–Teller distortion that alternates from ion to ion. So r²SCAN+U could have missed a gap that needs such a distortion, or an order of the orbitals or charges.", "The crystal comes out as a metal with its U, which suits insulators: a U favours moments, and an order of charges or orbitals that would open a gap can be missed."]}, "run_times": {"this_property": ["Our DFT code, r²SCAN+U single point with Bader charges (20 atoms, 8×8×8 k-mesh, spin-polarised): 36 s on 16 vCPUs (AMD EPYC)."]}}